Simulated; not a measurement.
{"material": "amorphous Al₀.₆Si₀.₄O₁.₇ on Si", "family": "amorphous insulators on silicon, germanium and other cubic channels", "design": {"channel": "Si", "host": "Al", "guest": "Si", "share": 0.4, "nitrogen": 0}, "what": "one cell of amorphous Al₀.₆Si₀.₄O₁.₇", "formula": "Al26O73Si17", "method": "Quenched from the melt with the learned potential PET-MAD, which also gave the vibrations, and relaxed with its cell in r²SCAN (our DFT code). The gap with vibrations is from one snapshot, so its difference from the gap at rest is noisy. A gap is at Γ. It passes over one filled level for every 20 anions, and up to as many empty ones that are spread over fewer than ten atoms. The optical permittivity is from r²SCAN in VASP.", "check_against_measurements": {"summary": "This method failed its check, against internal photoemission from one group on 12 channels and photoemission from seven groups on silicon. Between channels, a change in the insulator's conduction edge over the channel's valence edge was 0.68 eV off (root mean square), where 0.5 was allowed and predicting no change gives 0.70. A change of insulator was 0.69 eV off for electrons, against 0.64, and 0.87 for holes, against 0.92. Without silica, both were about twice as far off as predicting no change. Against internal photoemission, the conduction edges of insulators other than silica lay 0.5 eV too low on silicon, on average, and 0.5 eV too high on germanium. Barriers for holes were 0.7 eV too high on average, and Al₂O₃'s and HfO₂'s on silicon 0.9 to 2.3 eV too high. Nine of the alloy channels weren't compared, SiGe among them. The channel's gap, which the barrier for electrons subtracts, is unchecked, as are the density, the permittivity and the bonds.", "properties": {}}, "caveats": ["By our own rule, a cell is partly crystallised if its cations' strongest Bragg peak is over half a perfect crystal's. Glassy ones have 0.15 to 0.4 of it, and some lie between.", "The hybrid's gaps of these glasses can miss those of real films by about 2 eV either way. Silica's is 9.9 eV against a measured 8.9 (Afanas'ev and Stesmans, 2000)."], "quench_ps": 13.8, "partly_crystallised": false, "density_g_cm3": 2.575, "optical_permittivity_zz": 2.414, "gap_ev": {"r2scan": 4.845, "hse06": 5.95, "dielectric_dependent_pbe0": 8.392, "dielectric_dependent_pbe0_with_vibrations": 8.117}, "cations": {"Al": {"anions_around": 4.308, "median_bond_angstrom": 1.793}, "Si": {"anions_around": 4.0, "median_bond_angstrom": 1.623}}, "largest_force_left_ev_angstrom": 0.033, "structure_from_learned_potential": {"lattice_angstrom": [[11.563, 0.0, 0.0], [0.0, 11.563, 0.0], [0.0, 0.0, 11.563]], "sites_fractional": [["Al", 0.6254, 0.2949, 0.4038], ["O", 0.3918, 0.9923, 0.9697], ["O", 0.834, 0.5646, 0.902], ["O", 0.1908, 0.1742, 0.5629], ["O", 0.4323, 0.663, 0.7722], ["O", 0.3456, 0.7974, 0.3872], ["Al", 0.1132, 0.9834, 0.7766], ["Al", 0.0209, 0.4577, 0.3714], ["O", 0.1075, 0.3573, 0.4388], ["Si", 0.7969, 0.4572, 0.2553], ["O", 0.3252, 0.3269, 0.4904], ["O", 0.8597, 0.3227, 0.9198], ["Si", 0.3102, 0.043, 0.0885], ["Si", 0.2907, 0.705, 0.127], ["O", 0.5118, 0.417, 0.4181], ["O", 0.6292, 0.3045, 0.018], ["O", 0.5826, 0.8856, 0.0774], ["Si", 0.0926, 0.9368, 0.1833], ["O", 0.7083, 0.1689, 0.4107], ["O", 0.1663, 0.9639, 0.6176], ["Al", 0.3925, 0.4472, 0.1468], ["Al", 0.1412, 0.4457, 0.7802], ["O", 0.9127, 0.9327, 0.5274], ["O", 0.1573, 0.9274, 0.3112], ["Al", 0.8617, 0.4385, 0.8291], ["Al", 0.5247, 0.8012, 0.2505], ["O", 0.922, 0.4016, 0.2757], ["O", 0.8156, 0.9517, 0.094], ["O", 0.1385, 0.7642, 0.4651], ["O", 0.1938, 0.5736, 0.8569], ["O", 0.7452, 0.8877, 0.6915], ["O", 0.2333, 0.7413, 0.0078], ["O", 0.3888, 0.043, 0.202], ["O", 0.7652, 0.4368, 0.7012], ["Al", 0.6826, 0.8092, 0.8066], ["Si", 0.4268, 0.7095, 0.6412], ["O", 0.2005, 0.9577, 0.0946], ["O", 0.8054, 0.1224, 0.6276], ["O", 0.968, 0.9888, 0.769], ["Al", 0.9427, 0.7031, 0.2163], ["Al", 0.0185, 0.6819, 0.4278], ["O", 0.7017, 0.3899, 0.3236], ["Si", 0.4034, 0.3344, 0.3795], ["O", 0.9161, 0.7755, 0.3614], ["O", 0.9936, 0.4797, 0.743], ["O", 0.8495, 0.6942, 0.096], ["Si", 0.5379, 0.9553, 0.9665], ["Al", 0.2541, 0.4935, 0.9707], ["O", 0.597, 0.0797, 0.9541], ["O", 0.6368, 0.2604, 0.7899], ["Al", 0.7305, 0.8306, 0.0925], ["Al", 0.5314, 0.5658, 0.4549], ["Al", 0.6522, 0.892, 0.57], ["Si", 0.9886, 0.5884, 0.6462], ["O", 0.6387, 0.281, 0.5706], ["Al", 0.7336, 0.5865, 0.642], ["O", 0.9935, 0.5506, 0.5064], ["O", 0.5147, 0.9248, 0.3586], ["Si", 0.8703, 0.6862, 0.9557], ["Al", 0.421, 0.8797, 0.4836], ["Al", 0.868, 0.9886, 0.6631], ["O", 0.2909, 0.5589, 0.1064], ["Al", 0.1729, 0.8042, 0.6327], ["O", 0.8402, 0.9935, 0.3123], ["O", 0.6568, 0.6669, 0.7477], ["O", 0.7641, 0.7829, 0.9326], ["O", 0.5372, 0.4757, 0.1545], ["O", 0.6066, 0.0345, 0.5597], ["O", 0.4166, 0.7507, 0.1555], ["O", 0.8214, 0.1743, 0.1426], ["O", 0.0968, 0.6714, 0.663], ["O", 0.4273, 0.6044, 0.5528], ["O", 0.5571, 0.8798, 0.8508], ["O", 0.4091, 0.2076, 0.8717], ["O", 0.9981, 0.7172, 0.9174], ["O", 0.3662, 0.0556, 0.6828], ["Si", 0.8522, 0.8967, 0.41], ["O", 0.3653, 0.3911, 0.006], ["Si", 0.6972, 0.1406, 0.5456], ["Si", 0.6433, 0.3551, 0.6936], ["Si", 0.2157, 0.8057, 0.3491], ["O", 0.2706, 0.1726, 0.0629], ["O", 0.0087, 0.0481, 0.177], ["O", 0.0321, 0.5994, 0.3004], ["Si", 0.2675, 0.0591, 0.5841], ["O", 0.5467, 0.6729, 0.3484], ["O", 0.7285, 0.8298, 0.4497], ["O", 0.6779, 0.5925, 0.5017], ["O", 0.3403, 0.3753, 0.2649], ["O", 0.8003, 0.5939, 0.2906], ["O", 0.6816, 0.7827, 0.2311], ["O", 0.1799, 0.3664, 0.9062], ["O", 0.2098, 0.7176, 0.2407], ["O", 0.5519, 0.4593, 0.7019], ["Al", 0.2893, 0.2653, 0.9508], ["Al", 0.7915, 0.2821, 0.045], ["O", 0.1998, 0.0857, 0.8446], ["O", 0.3234, 0.7999, 0.6124], ["Si", 0.1947, 0.3131, 0.5375], ["O", 0.5928, 0.52, 0.9401], ["Al", 0.561, 0.2149, 0.908], ["O", 0.7593, 0.4364, 0.1128], ["Al", 0.1445, 0.7247, 0.8888], ["Al", 0.3469, 0.0712, 0.8298], ["Si", 0.8668, 0.0462, 0.1796], ["Al", 0.5492, 0.572, 0.8055], ["O", 0.8675, 0.6514, 0.6536], ["O", 0.1873, 0.3852, 0.6556], ["O", 0.0241, 0.8189, 0.1622], ["O", 0.524, 0.8101, 0.5845], ["Al", 0.4419, 0.06, 0.34], ["O", 0.1667, 0.8376, 0.7896], ["O", 0.3479, 0.0217, 0.4688], ["Si", 0.6239, 0.4448, 0.0522], ["Al", 0.7006, 0.6927, 0.3592], ["O", 0.4817, 0.2134, 0.3627]]}, "structure_after_r2scan": {"lattice_angstrom": [[12.056, 0.014, -0.168], [0.014, 11.243, 0.031], [-0.168, 0.031, 11.168]], "sites_fractional": [["Al", 0.5911, 0.2954, 0.3912], ["O", 0.3889, 0.9923, 0.9672], ["O", 0.838, 0.5565, 0.906], ["O", 0.2189, 0.1941, 0.5714], ["O", 0.4182, 0.6142, 0.798], ["O", 0.3476, 0.8158, 0.4419], ["Al", 0.1042, 0.009, 0.7544], ["Al", 0.0163, 0.4519, 0.3684], ["O", 0.1069, 0.3451, 0.4199], ["Si", 0.7897, 0.435, 0.2725], ["O", 0.3172, 0.3645, 0.4715], ["O", 0.8614, 0.3076, 0.9248], ["Si", 0.3153, 0.0657, 0.0832], ["Si", 0.3006, 0.731, 0.1143], ["O", 0.506, 0.4323, 0.4055], ["O", 0.634, 0.2825, 0.0159], ["O", 0.5896, 0.9078, 0.1002], ["Si", 0.1101, 0.9561, 0.1961], ["O", 0.6117, 0.1315, 0.3901], ["O", 0.1753, 0.9741, 0.5983], ["Al", 0.405, 0.4743, 0.1202], ["Al", 0.1402, 0.4706, 0.768], ["O", 0.9146, 0.9013, 0.5532], ["O", 0.1909, 0.941, 0.3158], ["Al", 0.8654, 0.4275, 0.8325], ["Al", 0.5336, 0.8154, 0.2391], ["O", 0.916, 0.394, 0.2769], ["O", 0.8371, 0.9381, 0.113], ["O", 0.1482, 0.7684, 0.4605], ["O", 0.1837, 0.6075, 0.8382], ["O", 0.7373, 0.8776, 0.719], ["O", 0.2212, 0.7795, 0.008], ["O", 0.401, 0.0553, 0.1916], ["O", 0.7669, 0.4173, 0.6971], ["Al", 0.6761, 0.7887, 0.8334], ["Si", 0.407, 0.6947, 0.6604], ["O", 0.1964, 0.0027, 0.0963], ["O", 0.7723, 0.0843, 0.5842], ["O", 0.9649, 0.039, 0.7521], ["Al", 0.9782, 0.7115, 0.2238], ["Al", 0.0309, 0.6763, 0.4517], ["O", 0.7124, 0.3434, 0.3392], ["Si", 0.3888, 0.3682, 0.3562], ["O", 0.9232, 0.7658, 0.3698], ["O", 0.99, 0.4789, 0.7476], ["O", 0.8852, 0.6621, 0.1177], ["Si", 0.5253, 0.9413, 0.9743], ["Al", 0.3107, 0.5438, 0.9028], ["O", 0.5913, 0.0535, 0.9265], ["O", 0.654, 0.2302, 0.7813], ["Al", 0.7289, 0.8423, 0.105], ["Al", 0.5149, 0.5796, 0.4586], ["Al", 0.6471, 0.8569, 0.5934], ["Si", 0.9619, 0.5802, 0.6402], ["O", 0.6255, 0.2602, 0.5585], ["Al", 0.7185, 0.5702, 0.6498], ["O", 0.9683, 0.5299, 0.5028], ["O", 0.5142, 0.9276, 0.3502], ["Si", 0.8764, 0.674, 0.9745], ["Al", 0.4492, 0.912, 0.4936], ["Al", 0.8572, 0.9835, 0.6691], ["O", 0.3265, 0.5955, 0.0591], ["Al", 0.1633, 0.8095, 0.6266], ["O", 0.8396, 0.9893, 0.3376], ["O", 0.644, 0.653, 0.7573], ["O", 0.7623, 0.7676, 0.9627], ["O", 0.5435, 0.4566, 0.1613], ["O", 0.5771, 0.9959, 0.5675], ["O", 0.4202, 0.7884, 0.1378], ["O", 0.8231, 0.1645, 0.1583], ["O", 0.0547, 0.683, 0.6221], ["O", 0.4169, 0.5917, 0.5651], ["O", 0.5461, 0.8342, 0.8818], ["O", 0.4233, 0.2083, 0.8516], ["O", 0.9871, 0.7253, 0.9202], ["O", 0.3724, 0.0324, 0.6783], ["Si", 0.8528, 0.8776, 0.4284], ["O", 0.4057, 0.4221, 0.9695], ["Si", 0.6533, 0.1102, 0.5284], ["Si", 0.6516, 0.333, 0.6871], ["Si", 0.2384, 0.8124, 0.3611], ["O", 0.2972, 0.2012, 0.0429], ["O", 0.0121, 0.0533, 0.2111], ["O", 0.0491, 0.5986, 0.3123], ["Si", 0.28, 0.0661, 0.5733], ["O", 0.5368, 0.6833, 0.345], ["O", 0.7284, 0.8163, 0.4645], ["O", 0.6546, 0.595, 0.5118], ["O", 0.332, 0.4276, 0.2411], ["O", 0.7727, 0.5681, 0.3138], ["O", 0.6845, 0.7733, 0.2337], ["O", 0.2284, 0.3982, 0.8694], ["O", 0.2472, 0.7219, 0.2476], ["O", 0.5632, 0.4386, 0.7032], ["Al", 0.3245, 0.2959, 0.9277], ["Al", 0.7942, 0.2699, 0.0516], ["O", 0.2055, 0.0937, 0.8265], ["O", 0.295, 0.7623, 0.672], ["Si", 0.1985, 0.3308, 0.5249], ["O", 0.6161, 0.5108, 0.9488], ["Al", 0.568, 0.1984, 0.896], ["O", 0.7555, 0.4154, 0.1236], ["Al", 0.1259, 0.7475, 0.8923], ["Al", 0.3455, 0.0717, 0.8235], ["Si", 0.877, 0.0403, 0.2036], ["Al", 0.5508, 0.5458, 0.8163], ["O", 0.845, 0.6385, 0.6586], ["O", 0.1752, 0.4212, 0.6311], ["O", 0.0534, 0.8293, 0.1726], ["O", 0.5068, 0.7967, 0.612], ["Al", 0.4634, 0.0798, 0.33], ["O", 0.1228, 0.8531, 0.776], ["O", 0.3675, 0.0506, 0.4606], ["Si", 0.6283, 0.4239, 0.0604], ["Al", 0.6886, 0.6803, 0.3648], ["O", 0.4535, 0.2435, 0.3298]]}, "run_times": ["r²SCAN and HSE06 on the channel's crystal in our DFT code (8 atoms): 26 s on 16 vCPUs (Intel Xeon).", "melt, quench and vibrations of the glass with PET-MAD, 6 runs (116 atoms): 2,317 to 2,415 s each on 4 vCPUs (AMD EPYC).", "r²SCAN relaxation of the glass in our DFT code, 6 runs (116 atoms): 118 to 211 s each on 16 vCPUs (AMD EPYC, Intel Xeon).", "levels of the glass in our DFT code, once with HSE06 and twice with dielectric-dependent PBE0, 6 runs (116 atoms): 167 to 314 s each on 16 vCPUs (AMD EPYC, Intel Xeon).", "melt and quench of the insulator on the channel with PET-MAD, 10 runs (239 atoms): 591 to 939 s each on 16 vCPUs (Intel Xeon).", "r²SCAN relaxation of the stack in our DFT code, 10 runs (239 atoms): 81 to 166 s each on 16 vCPUs (AMD EPYC)."]}